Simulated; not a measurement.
{"title": "Infrared bands of the groups that end amorphous SiO₂ with 4.1 Si–CH₃ per nm²", "sort": "a face's ending", "surface": "amorphous SiO₂ with 4.1 Si–CH₃ per nm²", "series": [{"series": "faces that are ended with CH₃", "what_changes": "the surface", "here": "amorphous SiO₂ with 4.1 Si–CH₃ per nm²"}], "method": {"structures": "The slab was cut from a glass that the learned potential PET-MAD-S 1.6 quenched from the melt, and that r²SCAN+rVV10 relaxed to zero stress. Its lower part is held, and the cut bonds there are capped with H or OH. That potential chose which silanols to condense, and annealed the top, and r²SCAN+rVV10 then chose among several forms. CH₃ took the place of every silanol's OH, and one Si bears two. This is one patch of 1.5 nm² of one glass, whose sites differ from each other and from other patches'. It has strained small rings, and hollows about 5 Å deep. Its CH₃ are crowded, so taking one off can also release strain. r²SCAN+rVV10 in our DFT code relaxed the slab. The periodic cell is 12.05 by 12.04 Å at 91°, with about 10 Å of vacuum along z. For this record each method relaxed all but the 34 held atoms again, in that same cell, by our quasi-Newton optimiser on VASP's forces, to 0.015 eV/Å unless a doubt says otherwise.", "dft": "Plane-wave PAW DFT in VASP 6.6.1, with a cutoff of 520 eV, the Γ point alone, Gaussian smearing of 0.01 eV, a dipole correction, and no spin unless a note says so. A value is r²SCAN+rVV10's unless it names another method.", "vibrations": "Each method's force constants are from central differences of its forces, at ±0.03 Å, or ±0.015 Å for an H on C, N, O, F or another H. Only the atoms whose positions are listed move: the top's ending groups, and usually the atoms that hold them. The others are held in place, and atoms that a translation of the slab relates share their constants.", "bands": "A band gathers nearby modes with one assignment, and gives their summed intensity and their mean wavenumber, weighted by the intensities of r²SCAN+rVV10's modes. Another method's modes, and those with every moving H replaced by D, are matched by overlap, and left out where that is poor. Modes under 300 cm⁻¹ aren't given, nor the slab's own, nor most that are dark because like groups move out of phase. A band's coupling is the kinetic energy that the held neighbours would have as free masses, as a share of its own. It's stated from 4%, where the band is less sure, and the band is left out from 8%, or from 30% for a ligand's own motion. Some that are given still lie among the slab's own phonons, and would mix with them.", "assignments": "Our code makes the assignments, by each bond's share of the potential energy and the bends' kinetic energies. Shares are rough for bends, and for bonds in a ring or a bridge, so a name with a share under half is unsure too. “On” lists a group's bonded neighbours, and a dash says nothing of a bond's order. Symmetric and antisymmetric compare a bridge's bonds to like atoms, and otherwise the like bonds of the atom that is named first. A force constant is the Cartesian one between the bond's two atoms, along the bond, and not a valence one.", "intensities": "An intensity is the usual double-harmonic one, per mole of cells, for only the named directions of the field. The normal one is from the slope of the whole cell's dipole, so it includes the slab's screening, and is that for a field in the vacuum. The in-plane one sums both directions, from PBEsol's Born charges by perturbation theory, with no dipole correction. These are rough on so few k-points, and what their sum misses zero by is taken off the slab's own heavy atoms. ", "anharmonicity": "“With anharmonicity” is an estimate for stretches of H, which takes each bond as a Morse oscillator whose exponent is from DFT's forces at ±0.06 Å, with one exponent for all of a carbon's H. It's rough for hydrogen-bonded groups."}, "known_errors": ["Against 27 measured bands of groups on oxides and nitrides, mostly as powders or films, r²SCAN+rVV10's wavenumbers (with anharmonicity for stretches of H, and otherwise harmonic) are a median 1.5% off, or 27 cm⁻¹, with 11 too high. 25 are within 6%, and the worst is 9% off. Of 24 differences of 20 cm⁻¹ or more between like bands, 19 have the right sign, and their median error is 60%. 2 more measured bands couldn't be matched with a calculated one. 1 hadn't finished, and couldn't turn the verdict. That missed our marks, which were a median of 2.5%, nine in ten within 6%, four signs in five, and differences to 50%.", "Intensities weren't checked on surfaces. In 21 measured bands of 8 small gases, r²SCAN+rVV10's are a median 18% off, and lie between 0.7 and 1.6 times the measured ones, which are themselves unsure by 10 to 20%.", "On 10 structures, letting one more shell of atoms move moved the bands above 1200 cm⁻¹ by a median of under 0.1% (at most 0.9%), and moved or split the lower ones by a median 0.7% (at most 7.4%). The former's intensities of over 10 km/mol changed by a median of under 1% (at most 87%).", "On 10 structures, a cutoff of 800 eV with finer grids (or on a metal a finer k-mesh and semicore shells) moved the bands above 1200 cm⁻¹ by a median 0.4% (at most 0.9%), and moved or split the lower ones by a median 0.2% (at most 2.1%). The former's intensities of over 10 km/mol changed by a median 3% (at most 25%).", "Wavenumbers are unscaled, and are for this one structure at rest, with its periodic images moving in phase. Overtones, Fermi resonances, line widths, temperature, other conformers and sites, and coupling to groups that are held are all left out."], "on_this_surface": {"moving_atoms": "Si₅C₆H₁₈", "modes_given": "54 of 87", "bands": [{"assignment": "C–H stretch of CH₃ on Si", "at": "C98", "modes": 1, "harmonic_per_cm": {"r²SCAN+rVV10": 3277, "rev-vdW-DF2": 3184, "PBEsol": 3154}, "with_anharmonicity_per_cm": 3152, "harmonic_with_D_per_cm": 2411, "normal_intensity_km_per_mol": {"r²SCAN+rVV10": 0.6, "rev-vdW-DF2": 0.5, "PBEsol": 1.1}, "in_plane_intensity_km_per_mol": {"PBEsol": 4.0}, "bond_Å": {"r²SCAN+rVV10": 1.077, "rev-vdW-DF2": 1.085, "PBEsol": 1.091}, "force_constant_eV_per_Å2": 32.9}, {"assignment": "antisymmetric C–H stretch of CH₃ on Si", "at": "C90 C94 C98 C102 C106 C110", "modes": 11, "harmonic_per_cm": {"r²SCAN+rVV10": 3134, "rev-vdW-DF2": 3049, "PBEsol": 3066}, "range_per_cm": [3103, 3180], "by_field_per_cm": {"normal": 3124, "in_plane": 3136}, "with_anharmonicity_per_cm": 3009, "harmonic_with_D_per_cm": 2317, "normal_intensity_km_per_mol": {"r²SCAN+rVV10": 9.2, "rev-vdW-DF2": 7.2, "PBEsol": 4.0}, "in_plane_intensity_km_per_mol": {"PBEsol": 44}, "bond_Å": {"r²SCAN+rVV10": 1.092, "rev-vdW-DF2": 1.1, "PBEsol": 1.101}, "force_constant_eV_per_Å2": 30.6}, {"assignment": "symmetric C–H stretch of CH₃ on Si", "at": "C90 C94 C98 C102 C106 C110", "modes": 6, "harmonic_per_cm": {"r²SCAN+rVV10": 3038, "rev-vdW-DF2": 2958, "PBEsol": 2969}, "range_per_cm": [3019, 3062], "with_anharmonicity_per_cm": 2914, "harmonic_with_D_per_cm": 2186, "normal_intensity_km_per_mol": {"r²SCAN+rVV10": 7.3, "rev-vdW-DF2": 6.7, "PBEsol": 4.3}, "in_plane_intensity_km_per_mol": {"PBEsol": 10}, "bond_Å": {"r²SCAN+rVV10": 1.093, "rev-vdW-DF2": 1.101, "PBEsol": 1.102}, "force_constant_eV_per_Å2": 30.4}, {"assignment": "antisymmetric deformation of CH₃ on Si", "at": "C90 C94 C98 C102 C106 C110", "modes": 12, "harmonic_per_cm": {"r²SCAN+rVV10": 1457, "rev-vdW-DF2": 1417, "PBEsol": 1388}, "range_per_cm": [1422, 1490], "harmonic_with_D_per_cm": 1052, "normal_intensity_km_per_mol": {"r²SCAN+rVV10": 9.9, "rev-vdW-DF2": 9.0, "PBEsol": 9.8}, "in_plane_intensity_km_per_mol": {"PBEsol": 43}}, {"assignment": "umbrella of CH₃ on Si", "at": "C90 C94 C98 C102 C106 C110", "modes": 6, "harmonic_per_cm": {"r²SCAN+rVV10": 1276, "rev-vdW-DF2": 1246, "PBEsol": 1215}, "range_per_cm": [1260, 1287], "by_field_per_cm": {"normal": 1283, "in_plane": 1273}, "harmonic_with_D_per_cm": 1019, "normal_intensity_km_per_mol": {"r²SCAN+rVV10": 63, "rev-vdW-DF2": 51, "PBEsol": 63}, "in_plane_intensity_km_per_mol": {"PBEsol": 190}}, {"assignment": "rock of CH₃ on Si", "at": "C90 C94 C98 C102 C106 C110", "share_percent": 70, "mixed_with": "motion of the slab's own bonds (20%)", "coupling_percent": 4, "modes": 10, "harmonic_per_cm": {"r²SCAN+rVV10": 816, "rev-vdW-DF2": 799, "PBEsol": 786}, "range_per_cm": [794, 867], "by_field_per_cm": {"normal": 841, "in_plane": 813}, "harmonic_with_D_per_cm": 705, "normal_intensity_km_per_mol": {"r²SCAN+rVV10": 130, "rev-vdW-DF2": 110, "PBEsol": 150}, "in_plane_intensity_km_per_mol": {"PBEsol": 1100}}, {"assignment": "antisymmetric Si–C stretch of CH₃ on Si", "at": "C98 C110", "share_percent": 43, "mixed_with": "rock of CH₃ on Si (33%); motion of the slab's own bonds (19%)", "modes": 1, "harmonic_per_cm": {"r²SCAN+rVV10": 815, "rev-vdW-DF2": 796, "PBEsol": 788}, "normal_intensity_km_per_mol": {"r²SCAN+rVV10": 10, "rev-vdW-DF2": 10, "PBEsol": 0.1}, "in_plane_intensity_km_per_mol": {"PBEsol": 380}, "bond_Å": {"r²SCAN+rVV10": 1.845, "rev-vdW-DF2": 1.856, "PBEsol": 1.85}, "force_constant_eV_per_Å2": 16.2}, {"assignment": "Si–C stretch of CH₃ on Si", "at": "C90 C94 C102 C106", "share_percent": 69, "mixed_with": "motion of the slab's own bonds (24%)", "coupling_percent": 5, "modes": 4, "harmonic_per_cm": {"r²SCAN+rVV10": 775, "rev-vdW-DF2": 756, "PBEsol": 757}, "range_per_cm": [760, 784], "by_field_per_cm": {"normal": 780, "in_plane": 774}, "harmonic_with_D_per_cm": 697, "normal_intensity_km_per_mol": {"r²SCAN+rVV10": 92, "rev-vdW-DF2": 89, "PBEsol": 62}, "in_plane_intensity_km_per_mol": {"PBEsol": 240}, "bond_Å": {"r²SCAN+rVV10": 1.841, "rev-vdW-DF2": 1.852, "PBEsol": 1.846}, "force_constant_eV_per_Å2": 16.5}, {"assignment": "rock of CH₃ on Si", "at": "C98 C110", "modes": 2, "harmonic_per_cm": {"r²SCAN+rVV10": 729, "rev-vdW-DF2": 715, "PBEsol": 701}, "range_per_cm": [703, 737], "harmonic_with_D_per_cm": 572, "normal_intensity_km_per_mol": {"r²SCAN+rVV10": 1.4, "rev-vdW-DF2": 1.3, "PBEsol": 0.5}, "in_plane_intensity_km_per_mol": {"PBEsol": 37}}, {"assignment": "symmetric Si–C stretch of CH₃ on Si", "at": "C98 C110", "share_percent": 70, "coupling_percent": 5, "modes": 1, "harmonic_per_cm": {"r²SCAN+rVV10": 695, "rev-vdW-DF2": 673, "PBEsol": 677}, "harmonic_with_D_per_cm": 595, "normal_intensity_km_per_mol": {"r²SCAN+rVV10": 2.0, "rev-vdW-DF2": 2.5, "PBEsol": 2.5}, "in_plane_intensity_km_per_mol": {"PBEsol": 13}, "bond_Å": {"r²SCAN+rVV10": 1.845, "rev-vdW-DF2": 1.855, "PBEsol": 1.85}, "force_constant_eV_per_Å2": 16.2}], "strongest_left_out_for_their_coupling": ["torsion of CH₃ on Si"], "agreement": "rev-vdW-DF2's wavenumbers lie a mean 2.5% below r²SCAN+rVV10's, and it agrees on the order of 12 of 12 pairs of bands 20 to 200 cm⁻¹ apart. PBEsol's wavenumbers lie a mean 3.3% below r²SCAN+rVV10's, and it agrees on the order of 12 of 12 pairs of bands 20 to 200 cm⁻¹ apart.", "positions_Å": "Si69 6.00 11.19 13.15; Si71 10.14 12.70 13.25; Si72 8.39 17.89 13.38; Si74 7.17 13.85 13.64; Si79 11.14 18.70 13.75; C90 11.78 17.45 14.96; H91 11.82 16.44 14.58; H92 12.80 17.75 15.24; H93 11.18 17.45 15.88; C94 6.94 14.79 15.20; H95 7.64 15.61 15.38; H96 5.93 15.19 15.24; H97 7.03 14.07 16.02; C98 9.29 16.29 13.50; H99 10.21 16.36 12.92; H100 9.56 16.01 14.52; H101 8.74 15.49 13.04; C102 7.32 10.09 13.80; H103 7.11 9.07 13.45; H104 8.32 10.35 13.46; H105 7.29 10.10 14.89; C106 11.17 12.87 14.76; H107 11.03 13.85 15.23; H108 10.92 12.10 15.50; H109 12.23 12.76 14.52; C110 6.92 18.15 14.47; H111 6.11 17.47 14.20; H112 7.16 18.02 15.53; H113 6.54 19.17 14.34"}, "run_times": ["r²SCAN+rVV10 relaxation in VASP, after a rough warm-up in PBEsol (113 atoms): 1,336 s on 32 vCPUs (AMD EPYC).", "r²SCAN+rVV10 force constants and dipole derivatives by finite differences in VASP, after a rough warm-up in PBEsol, 8 runs (113 atoms): 1,377 to 5,147 s each on 32 vCPUs (AMD EPYC, Intel Xeon).", "rev-vdW-DF2 relaxation in VASP, after a rough warm-up in PBEsol (113 atoms): 1,459 s on 16 vCPUs (AMD EPYC).", "rev-vdW-DF2 force constants and dipole derivatives by finite differences in VASP, after a rough warm-up in PBEsol, 4 runs (113 atoms): 2,634 to 4,037 s each on 16 vCPUs (AMD EPYC, Intel Xeon).", "PBEsol relaxation in VASP, after a rough warm-up in PBEsol (113 atoms): 870 s on 16 vCPUs (AMD EPYC).", "PBEsol force constants and dipole derivatives by finite differences in VASP, after a rough warm-up in PBEsol, 4 runs (113 atoms): 1,418 to 3,755 s each on 16 vCPUs (AMD EPYC, Intel Xeon).", "PBEsol Born charges by perturbation theory in VASP, after a rough warm-up in PBEsol (113 atoms): 1,336 s on 16 vCPUs (Intel Xeon)."]}